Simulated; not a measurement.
{"formula": "Sr6CeO8", "space_group": "Fm-3m", "property": "electric field gradients and quadrupole couplings", "method": {"name": "r²SCAN", "program": "dft", "known_error": "In our tests on 74 crystals, 83 quadrupole couplings of various elements lay typically 10% from the measured ones, and within 25% four times in five, though small ones can be far off."}, "notes": ["The gradients are for atoms at rest. Vzz is the tensor's principal value of largest size. A coupling is the size of eQVzz/h, for the isotope's tabulated quadrupole moment Q (Stone, IAEA, INDC(NDS)-0833, 2021). A site's number counts its element's sites in the structure's order.", "Spin–orbit coupling is left out, which can move the gradients at and beside Ce. In our tests it moved some heavy elements' by next to nothing, and Bi's in Bi₂Se₃ by over half.", "The remaining notes are on the crystal's structure and ground state.", "The gap in r²SCAN is typically 20 to 30% too narrow, by our tests."], "structure": {"cell": {"a": 10.28}, "sites": [["Sr", "24d", 0, 0.25, 0.25], ["Ce", "4a", 0, 0, 0], ["O", "8c", 0.25, 0.25, 0.25], ["O", "24e", 0.22, 0, 0]], "relaxed_in": "r²SCAN", "starting_structure": "a calculated one from the Alexandria database"}, "values": {"sites": {"Sr": {"Vzz_1e21_V_per_m2": 4.93, "asymmetry": 0.74, "isotope": "87Sr", "quadrupole_coupling_size_MHz": 36.4, "highest_NQR_line_MHz": 5.79}, "Ce": {"Vzz_1e21_V_per_m2": 0.0}, "O1": {"Vzz_1e21_V_per_m2": 0.0}, "O2": {"Vzz_1e21_V_per_m2": -0.61, "asymmetry": 0.0, "Vzz_axis": "along ⟨100⟩ (towards a neighbouring Ce)", "isotope": "17O", "quadrupole_coupling_size_MHz": 0.378, "highest_NQR_line_MHz": 0.113}}}, "ground_state": {"method": "r²SCAN", "program": "dft", "energy_above_hull_meV_per_atom": 37, "magnetic_order": "none"}, "notes_on_the_results": {"notes": ["By Löwdin's projections, O2's p orbital along the axis of Vzz holds 1.63 electrons, and the two across it 1.66 each on average. These counts move charge from anions to cations, so they compare only between sites with like neighbours, and to about 0.03 electron. In our tests an imbalance of under 0.2 electron followed the gradient poorly."]}, "run_times": {"this_property": ["r²SCAN single point with electric field gradients (15 atoms, 5×5×5 k-mesh): 18 s on 4 vCPUs (Intel Xeon).", "r²SCAN single point (15 atoms, 5×5×5 k-mesh): 20 s on 4 vCPUs (Intel Xeon).", "Together these used 2.5 vCPU-minutes."]}}